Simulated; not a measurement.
{"formula": "AuAsTe", "space_group": "Cm", "property": "electric field gradients and quadrupole couplings", "method": {"name": "r²SCAN+rVV10", "program": "dft", "known_error": "These runs use's own PAW data, which differ from the ground state's."}, "notes": ["The gradients are for atoms at rest. Vzz is the tensor's principal value of largest size. A coupling is the size of eQVzz/h, for the isotope's tabulated quadrupole moment Q (Stone, IAEA, INDC(NDS)-0833, 2021).", "Spin–orbit coupling is left out, which can move the gradients at and beside Au and Te. In our tests it moved some heavy elements' by next to nothing, and Bi's in Bi₂Se₃ by over half."], "caution": "Some of these results are doubtful; see the notes after them.", "values": {"sites": {"Au": {"Vzz_1e21_V_per_m2": 23.9, "asymmetry": 0.41, "Vzz_axis": "at 87° to its shortest bond (to As)", "isotope": "197Au", "quadrupole_coupling_size_MHz": 316, "highest_NQR_line_MHz": 163}, "As": {"Vzz_1e21_V_per_m2": 5.84, "asymmetry": 0.46, "isotope": "75As", "quadrupole_coupling_size_MHz": 43.9, "highest_NQR_line_MHz": 22.7}, "Te": {"Vzz_1e21_V_per_m2": 16.9, "asymmetry": 0.67}}}, "structure": {"cell": {"a": 7.924, "b": 6.164, "c": 6.311, "beta": 107.96}, "sites": [["Au", "4b", 0, 0.2493, 0], ["As", "4b", 0.1866, 0.2993, 0.7375], ["Te", "4b", 0.3256, 0.2548, 0.3121]], "relaxed_in": "r²SCAN+rVV10", "starting_structure": "a calculated one from the Alexandria database"}, "ground_state": {"method": "r²SCAN+rVV10", "program": "dft", "energy_above_hull_meV_per_atom": 63, "magnetic_order": "none"}, "notes_on_the_results": {"notes": ["By Löwdin's projections in the DFT code, Au's d orbitals hold 9.59 electrons, and dxy + dx²−y² − (dxz + dyz)/2 − dz² is −0.22, with z along the axis of Vzz. These counts move charge from anions to cations, so they compare only between sites with like neighbours, and to about 0.03 electron. A positive imbalance makes Vzz more positive, but uneven p orbitals, which aren't counted, often outweigh it.", "The gradient at Au is less sure than the known error says. Those of linear gold(I) were 11 to 38% too small, and those of square-planar gold(III) up to 1.9 mm/s off, most of all where the measured one is near zero.", "At As and Te, a coarser mesh of k-points may change the gradient by up to a quarter, or by 0.04 × 10²¹ V/m² where it is small."]}, "run_times": {"this_property": ["r²SCAN+rVV10 single point with electric field gradients (6 atoms, 2,816 k-points): 1.8 min on 16 vCPUs (Intel Xeon).", "r²SCAN+rVV10 single point with electric field gradients on a coarser k-mesh as a check (6 atoms, 1,352 k-points): 2.8 min on 4 vCPUs (Intel Xeon).", "r²SCAN+rVV10 single point (6 atoms, 594 k-points): 12 s on 16 vCPUs (AMD EPYC).", "Together these used 42 vCPU-minutes."]}}